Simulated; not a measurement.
{"formula": "SrYAu2", "space_group": "P4/mmm", "property": "relaxed structure and formation energy", "method": {"name": "r²SCAN", "program": "our DFT code", "known_error": "On alloys and other crystals with few anions or none in our tests, it missed measured formation enthalpies by 0.05 eV per atom and volumes by 1.5% on average. Its competing phases and elements may have used any of our builds. Put on one zero, their energies agreed within 0.13 meV per atom in nine of ten, but about one magnetic run in fifty ended in another state."}, "notes": ["A learned potential took the relaxation's first steps, and DFT finished it. No distortion of lower symmetry was looked for, except any that an order of spins or orbitals brings, so the crystal may be unstable against one.", "The values with spin–orbit coupling rest on a further run, with no atom moved. All the others leave it out. In our tests on six compounds, our DFT code and VASP differed by 0.01 eV per atom on average in the coupling's effect on the formation energy.", "The hull is built from a list of measured and predicted phases of these elements, in the same method. Most of those were relaxed by a learned potential and then loosely by DFT, which in a few left the potential's cell as it was.", "In our tests the cohesive energies of 22 transition metals missed by 0.4 eV per atom on average, and a compound carries its elements' errors in proportion.", "The states at the Fermi level are averaged over about 0.1 eV.", "The formation energy is relative to fcc Sr (ferromagnetic in r²SCAN, unlike the real metal; the moments lower that metal by about 8 meV per Sr atom), hcp Y (ferromagnetic in r²SCAN, unlike the real metal; the moments lower that metal by about 40 meV per Y atom) and fcc Au."], "structure": {"cell": {"a": 3.681, "c": 7.478}, "sites": [["Sr", "1a", 0, 0, 0], ["Y", "1b", 0, 0, 0.5], ["Au", "2h", 0.5, 0.5, 0.2899]], "relaxed_in": "r²SCAN", "before_relaxation": {"source": "a calculated one from the Alexandria database", "space_group": "P4/mmm", "cell": {"a": 3.713, "c": 7.528}, "sites": [["Sr", "1a", 0, 0, 0], ["Y", "1b", 0, 0, 0.5], ["Au", "2h", 0.5, 0.5, 0.2888]]}}, "values": {"formation_energy_eV_per_atom": -0.842, "energy_above_hull_meV_per_atom": 47, "cohesive_energy_eV_per_atom": 4.03, "band_gap_eV": 0.0, "states_at_fermi_level_per_eV_per_atom": 0.75, "unenhanced_sommerfeld_coefficient_mJ_per_K2_per_mol_of_atoms": 1.78, "density_g_per_cm3": 9.35, "volume_Å3_per_atom": 25.33, "magnetic_order": "none", "formation_energy_with_spin_orbit_eV_per_atom": -0.863, "band_gap_with_spin_orbit_eV": 0.0, "states_at_fermi_level_with_spin_orbit_per_eV_per_atom": 0.7, "dimensions_of_bonding": 3, "is_polar": false, "nearest_neighbours_Å": {"Y–Au": 3.04, "Sr–Au": 3.39}, "neighbours": {"Sr": "8 Au at 3.39 Å, 4 Sr at 3.68 Å and 2 Y at 3.74 Å", "Y": "8 Au at 3.04 Å, 4 Y at 3.68 Å and 2 Sr at 3.74 Å", "Au": "4 Y at 3.04 Å, 1 Au at 3.14 Å and 4 Sr at 3.39 Å"}, "lowest_mixture_of_other_formulas": [{"formula": "SrAu", "space_group": "P2_1/m", "share_of_atoms": 0.5, "formation_energy_eV_per_atom": -0.822, "structure_is_from": "the Materials Project"}, {"formula": "YAu", "space_group": "Cmcm", "share_of_atoms": 0.5, "formation_energy_eV_per_atom": -0.957, "structure_is_from": "the Materials Project"}], "energy_above_that_mixture_meV_per_atom": 47}, "notes_on_the_results": {"notes": ["Another structure of this formula, one built by analogy with a form of YMgAu₂, in space group Fm-3m, lies 90 meV per atom above the crystal.", "No lower state came from starting with parallel or opposed spins."]}, "run_times": {"relaxation_and_ground_state": ["The learned potential PET-MAD, first guess at the structure, which DFT may not use (4 atoms): 13 s on 4 vCPUs (AMD EPYC).", "Our DFT code, r²SCAN single point, 11 runs: from 6 s (4 atoms, 300 k-points, light settings) to 17 s (8 atoms, 196 k-points, spin-polarised, light settings) on 4 vCPUs (AMD EPYC), summing to 1.8 min.", "Our DFT code, r²SCAN relaxation (4 atoms, 384 k-points, 4 steps): 12 s on 4 vCPUs (AMD EPYC).", "Our DFT code, r²SCAN relaxation (4 atoms, 1,944 k-points, 5 steps): 11 s on 16 vCPUs (AMD EPYC).", "Our DFT code, r²SCAN single point with band energies (4 atoms, 432 k-points, bands at 205 k-points): 13 s on 4 vCPUs (AMD EPYC).", "Our DFT code, r²SCAN single point with density of states (4 atoms, 1,600 k-points): 15 s on 4 vCPUs (AMD EPYC).", "Our DFT code, r²SCAN+SOC single point with density of states (4 atoms, 1,600 k-points): 20 s on 16 vCPUs (AMD EPYC).", "Together these used 19 vCPU-minutes."]}}